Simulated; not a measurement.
{"material": "amorphous Ti₇₁Nb₉Te₂₀ oxide", "nominal_atomic_percent": {"Nb": 2.96, "O": 67.16, "Te": 6.57, "Ti": 23.32}, "how_its_cells_were_made": "The learned potential PET-MAD-S 1.6 cooled 6 melts of about 100 atoms (starting temperature 2900 to 3300 K) at 63 to 72 K/ps, with its pressure corrected to DFT's, to 45% of their starting temperature, and then to 300 K in a few ps. VASP, in r²SCAN+rVV10 without spin, then relaxed each glass's atoms and volume at 0 K. Springs kept the hot anions from pairing. So fast a quench leaves more disorder than a real glass has, and the composition may really crystallise or unmix.", "cell": "Number 6 of 6. One cell's values scatter about the glass's.", "atoms_in_the_cell": {"Nb": 4, "O": 68, "Te": 6, "Ti": 23}, "structure": {"method": "A learned potential's quench, last relaxed in r²SCAN+rVV10 by our DFT code.", "cubic_cell_side_angstrom": 10.786, "positions_angstrom": {"Nb": [[5.52, 1.95, 8.12], [1.62, 3.4, 4.71], [2.35, 4.07, 8.78], [9.74, 0.43, 9.06]], "O": [[10.59, 8.05, 6.3], [8.05, 10.14, 9.01], [5.87, 0.77, 6.78], [6.55, 8.86, 10.63], [6.61, 7.99, 5.35], [2.29, 3.51, 2.95], [0.04, 3.57, 5.94], [4.59, 6.53, 4.19], [3.07, 4.65, 5.27], [4.41, 9.53, 5.55], [8.32, 9.5, 6.51], [10.68, 7.77, 3.66], [8.82, 6.03, 6.23], [8.45, 3.55, 6.11], [8.53, 8.74, 1.98], [1.67, 5.36, 7.55], [3.62, 5.25, 1.51], [6.31, 3.48, 7.67], [0.11, 7.42, 1.01], [6.21, 5.3, 5.78], [2.55, 2.24, 5.85], [1.45, 4.71, 10.23], [9.01, 4.38, 8.41], [2.23, 0.69, 9.97], [2.99, 0.23, 1.84], [4.8, 10.58, 10.49], [6.07, 9.01, 7.74], [10.78, 9.66, 10.01], [9.94, 2.09, 9.82], [0.33, 5.05, 1.71], [6.52, 1.45, 9.65], [2.43, 7.22, 2.55], [8.35, 3.17, 1.08], [9.15, 1.4, 7.49], [1.58, 10.73, 5.81], [8.93, 0.16, 0.29], [0.74, 1.72, 4.03], [1.07, 2.75, 8.09], [8.27, 5.71, 3.77], [3.15, 10.53, 7.72], [6.76, 6.11, 8.49], [6.83, 2.24, 3.54], [6.34, 7.28, 2.68], [6.91, 10.64, 4.4], [1.98, 8.5, 7.91], [3.17, 3.0, 0.21], [10.0, 10.18, 4.62], [4.02, 4.94, 8.6], [2.43, 7.39, 5.76], [4.28, 8.62, 1.8], [0.02, 6.99, 8.94], [0.52, 2.36, 1.22], [6.04, 4.57, 2.47], [5.67, 4.29, 10.5], [3.62, 2.34, 8.29], [2.31, 9.54, 3.87], [8.16, 5.88, 1.16], [8.8, 7.75, 10.44], [0.59, 0.17, 8.08], [5.0, 2.0, 1.58], [0.48, 5.23, 4.29], [4.36, 7.54, 9.19], [2.6, 8.94, 10.75], [0.55, 9.9, 2.03], [6.67, 0.05, 1.73], [5.41, 6.83, 0.48], [9.07, 3.43, 3.63], [9.2, 1.0, 2.66]], "Te": [[10.01, 6.23, 10.53], [3.91, 6.13, 5.95], [7.82, 8.48, 8.08], [8.54, 1.65, 4.29], [9.34, 8.44, 4.93], [5.63, 0.79, 3.09]], "Ti": [[2.72, 9.35, 6.19], [4.82, 3.85, 1.17], [1.6, 3.77, 1.23], [9.49, 4.78, 5.02], [9.55, 1.88, 1.01], [6.63, 6.5, 4.44], [0.84, 10.74, 3.98], [9.98, 9.22, 0.98], [1.76, 9.82, 9.33], [7.83, 4.46, 2.31], [2.1, 1.22, 7.33], [6.15, 9.78, 5.95], [6.8, 10.71, 10.67], [9.88, 3.07, 7.57], [7.34, 7.59, 1.13], [5.29, 5.9, 9.51], [4.55, 8.59, 10.6], [3.53, 1.08, 0.39], [2.48, 9.19, 2.09], [0.77, 6.47, 2.83], [4.41, 6.75, 2.26], [0.94, 7.09, 7.39], [7.55, 4.9, 7.18]]}}, "density": {"method": "The volume that VASP's r²SCAN+rVV10 gave after the learned potential's quench.", "known_error": "It was 4% from the measured density (root mean square) in 45 oxide glasses and dense films.", "g_per_cm3": 4.4}, "thermal_conductivity": {"method": "Calculated by the harmonic theory of Allen and Feldman, in r²SCAN+rVV10 without spin, by our plane-wave PAW DFT code. That relaxed the cell's atoms again at its volume, to 0.003 eV/Å, and found its force constants by perturbation theory, at 500 eV and Γ. They were interpolated to 4×4×4 wavevectors, with the long-ranged forces of the Born charges. A mode's diffusivity sums its couplings to the others by the heat flux, and we gave that sum's delta function a Gaussian's standard deviation of 1.2 meV, which is four spacings of the lower half of the modes. The modes have Bose–Einstein statistics, and the structure is frozen at every temperature. Anharmonicity, the long free paths of sound waves, any electrons' heat and a film's interfaces are left out.", "known_error": "It usually reads low, and it failed its check on films. For about 55 bulk oxide glasses at room temperature, it gave a median 0.8 of the measured value, and 0.65 to 1.1 for eight in ten. About a quarter of those were measured as diffusivities, which we multiplied by our own heat capacities. For 19 oxide and nitride films the median was 0.8 too, but that range was 0.5 to 1.6, and it predicted the changes between one laboratory's films no better than assuming none. In–Zn and In–Ga–Zn oxides read 0.45 to 0.75, and no oxide of Hf or Zr could be checked. Other temperatures are nearly unchecked, and the cold values can be much lower still, as Si₃N₄'s was at 100 K.", "cautions": ["Some of these results are doubtful; see the notes after them."], "at_300_k_w_per_m_k": 1.01, "along_x_y_and_z_at_300_k_w_per_m_k": [0.96, 1.09, 0.985], "by_temperature_w_per_m_k": {"100 K": 0.484, "150 K": 0.686, "200 K": 0.831, "250 K": 0.936, "300 K": 1.01, "400 K": 1.11, "500 K": 1.16, "600 K": 1.2}, "notes_on_the_results": {"cautions": ["In this cell, some interpolated modes away from Γ are imaginary, and are left out."]}}, "dielectric_response": {"method": "Perturbation theory in r²SCAN+rVV10 by our DFT code, on a shifted 2×2×2 mesh, with the ions' part from the harmonic modes at Γ. One soft mode can dominate that part in a cell.", "known_error": "These weren't themselves checked against measurements. In 356 oxide cells both constants were a median 2% above those of a method in VASP, whose static constant erred by about 25% against measured oxides. That one was 1.6 to 1.8 times too high for five of nine films with much La or Zr, and only 0.4 to 0.6 of the four highest measured constants, those of Nb₂O₅, SrTa₂O₆, LaLuO₃ and a bismuth borate.", "electronic_dielectric_constant": 5.31, "static_dielectric_constant": 30.1, "mean_born_charges_e": {"Nb": 6.27, "O": -2.58, "Te": 4.89, "Ti": 5.27}}, "run_times": ["r²SCAN+rVV10 relaxation, perturbation theory with a field and Allen–Feldman sums in our DFT code (101 atoms): 588 s on 16 vCPUs (AMD EPYC)."]}